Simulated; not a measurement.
{"step": "Al(C2H5)3F* → Al(C2H5)3* + F*", "face": "IrAl(110)", "about": "Part of a network of reactions for the thermal atomic layer deposition of IrAl on itself. The slab was cut from the crystal at rev-vdW-DF2's lattice (a = 3.006 Å), and is 6.5 Å thick, with its lowest 50% of atoms held and Al and Ir outermost. In rev-vdW-DF2 it had the lowest surface energy, by only 1 to 3%, of 8 endings of 5 low-index faces that aren't polar, each in its smallest cell, at chemical potentials midway between those of the film's equilibria with its two neighbouring solids. In rev-vdW-DF2's tests of this slab with Cl, CO and an adatom, a finer k-mesh than the energies' moved an energy of adsorption by up to 0.04 eV (2.2%), a wider cell (where the site was the same) by 0.02 eV (1.0%), and more held layers by 0.08 eV (4.1%), where the percentages are of those energies' mean size.", "method": "Plane-wave PAW DFT in our DFT code. rev-vdW-DF2 made the structures and vibrations, from starts that learned potentials proposed, and r²SCAN+rVV10, optB88-vdW and RPBE are single points on those structures. optB88-vdW is close kin to rev-vdW-DF2, so their agreement shows little, and RPBE has no dispersion, so it binds large fragments too weakly. A star marks what is adsorbed. Each fragment is alone in its cell on a clean face, where a film that grows is crowded and rough. Energies are electronic, with no zero-point energy unless they say so. The slab is Al32Ir32, with its lowest 32 atoms held, in a cell of 1.02 nm² by 25 Å, with a dipole correction. Its k-mesh is 2×2 shifted for structures and 3×3 for energies, which are extrapolated from a Gaussian smearing of 0.2 eV. Each energy had a search for lower electronic states. rev-vdW-DF2's also tested for a magnet, and the other methods have spin only where it found one. Wavenumbers are with the slab held still, so by the reduced mass the stretch of a bond to one of its atoms is too low, by up to about half where that atom is much the lighter. Reactants and products are each at their lowest found, and apart, from runs that aren't among those timed here. For a metal complex that any cycle doses, a whole silane, H2, O2, O3 and N2O, that is only among the forms in which it lands from the gas. Atoms count as bonded within 1.22 times the sum of their covalent radii plus 0.1 Å, and hollows of different stacking aren't told apart.", "search": "The learned potential PET-MAD began 18 scans and 40 guesses with the bonds half made, and refined the lowest, which it also tried at 24 other places. Another learned potential climbed from 32 copies of the lowest tops. DFT tried 2 of the lowest paths, and a lower one may exist. Moves between sites and conformers are taken to be faster than the step. One calculator jumped between all these structures, which is the likely cause of any warning on its trajectory's energy.", "known_errors": ["Against 15 barriers of small molecules on Ru, Rh, Ir and NiAl, derived from measurements (three are those of functionals that match molecular beams, one of them RPBE), the mean absolute error was 0.41 eV (46% of the mean size) in rev-vdW-DF2, 0.50 (55%) in r²SCAN+rVV10, 0.35 (39%) in optB88-vdW and 0.16 (18%) in RPBE. On average rev-vdW-DF2 put the 7 from the gas 0.56 eV (77%) too low, the 5 splittings on the surface 0.29 eV (31%) too low and the 3 recombinations 0.28 eV (22%) too high. In rev-vdW-DF2, 29 differences between them of over 0.2 eV (0.87 on average) were 58% off, and 86% had the right sign. So rev-vdW-DF2 missed our pass mark (0.2 eV and 25%, with differences under 50% off and 85% right in sign). RPBE met it. Trends between faces are barely tested. No measured case had a halogen, a precursor or a large ligand, or was on Mo or a silicide.", "In all 26 whole reactions that were checked against tabulated enthalpies (of metal halides, carbonyls and RuO₄), all four methods put the way from the gaseous precursor to the film too far uphill, by a mean 1.6 to 1.9 eV a molecule (47% to 57% of the mean size). Their spread doesn't show this error, and how it's shared among the steps is unknown.", "A random 162 steps were searched again on PET-MAD alone, about three times as hard and from another seed. In rev-vdW-DF2 its top was over 0.1 eV lower (about 14% of a typical barrier) in 24, and that much higher in 11. Only 10 of the lower ones were converged saddles that lead to the products, and those were at most 0.5 eV lower.", "As a test of the program alone, VASP made r²SCAN+rVV10 single points on the same structures for 1099 steps of smaller fragments without spin. Its barriers differed from our DFT code's by a mean 0.004 eV (0.6% of their mean size), and by at most 0.03."], "outcome": "The top is a saddle that was converged on DFT's forces, with a negative curvature along its mode. DFT relaxations from its two sides gave the structures before and after it. Those could stop at 0.05 eV/Å, so either may be a shelf and no true minimum.", "top_above_the_reactants_eV": {"r²SCAN+rVV10": 1.49, "optB88-vdW": 1.49, "RPBE": 1.15}, "reaction_energy_eV": {"rev-vdW-DF2": 0.64, "r²SCAN+rVV10": 0.93, "optB88-vdW": 0.49, "RPBE": 0.18, "range": "0.75 eV, 134% of their mean size (0.44 eV without RPBE)", "signs": "agree"}, "rates": {"about": "By transition-state theory, at kT/h over the highest in free energy of the top and the two sides, with no tunnelling, diffusion or count of equivalent paths. Where two fragments meet, a constant is per site, and is to be multiplied by both coverages. The adsorbate's atoms vibrate harmonically on a rigid slab, with imaginary modes and those under 50 cm⁻¹ raised to that, which understates the entropy of what is loosely bound.", "°C": [200, 300, 400], "forward": {"rev-vdW-DF2_zero_point_change_to_the_top_eV": -0.04, "rev-vdW-DF2_prefactor_over_the_top_at_300_°C_per_s": "2.1e+13", "log10_rate_constant_per_s": {"rev-vdW-DF2": [-1.6, 1.0, 2.9], "r²SCAN+rVV10": [-2.2, 0.6, 2.5], "optB88-vdW": [-2.1, 0.6, 2.6], "RPBE": [1.5, 3.6, 5.1], "range": [3.7, 3.0, 2.6], "range_without_RPBE": [0.6, 0.4, 0.4]}}, "backward": {"rev-vdW-DF2_zero_point_change_to_the_top_eV": 0.02, "rev-vdW-DF2_prefactor_over_the_top_at_300_°C_per_s": "9.7e+10", "log10_rate_constant_per_s": {"rev-vdW-DF2": [2.2, 3.7, 4.8], "r²SCAN+rVV10": [4.8, 5.8, 6.6], "optB88-vdW": [0.2, 2.0, 3.3], "RPBE": [0.4, 2.2, 3.5], "range": [4.6, 3.8, 3.3], "range_without_RPBE": [4.6, 3.8, 3.3]}}}, "in_rev-vdW-DF2": {"apart": {"Al(C2H5)3F*": "Al to 2 Al and 2 Ir; C to 1 Al and 1 Ir; H to 1 Al; C to 1 Ir; F to 1 Al", "Al(C2H5)3*": "Al to 1 Al and 2 Ir; C to 1 Ir", "F*": "F to 1 Al"}, "along_the_path": {"before": {"eV_against_the_top_on_the_structures_mesh": -1.42, "parting_Al1–F23_Å": 1.88, "bonded": "Al to 2 Al and 2 Ir; C to 1 Ir (×2); F to 1 Al"}, "top": {"eV_against_the_top_on_the_structures_mesh": 0.0, "parting_Al1–F23_Å": 5.23, "bonded": "Al to 1 Al and 2 Ir; C to 1 Ir (×2); F to 1 Ir"}, "after": {"eV_against_the_top_on_the_structures_mesh": -0.99, "parting_Al1–F23_Å": 3.61, "bonded": "Al to 1 Al and 2 Ir; C to 1 Ir (×2); F to 1 Al"}}, "at_the_top": {"bonds_to_the_slab_Å": {"Al1–Ir(s)": [2.48, 2.5], "Al1–Al(s)": [2.68], "C2–Ir(s)": [2.27], "C9–Ir(s)": [2.28], "F23–Ir(s)": [2.07]}, "own_bonds_Å": {"Al1–C2": 2.3, "Al1–H3": 1.99, "C2–C5": 1.53, "Al1–C9": 2.3, "Al1–H10": 1.99, "C9–C12": 1.53, "Al1–C16": 1.97, "C16–C19": 1.54}, "bader_charge_e": 0.04, "bader_charges_e": {"Al1": 2.13, "C2": -0.32, "C5": 0.03, "C9": -0.33, "C12": 0.03, "C16": -0.66, "C19": 0.04, "F23": -0.67}, "work_function_eV": {"clean": 5.22, "with_it": 4.5}, "d_band_centre_of_the_bonded_atoms_when_clean_eV": -1.69, "largest_move_of_a_slab_atom_Å": 0.29, "wavenumbers_cm-1": "73i 50 67 76 97 110 114 156 162 162 182 191 224 229 234 249 269 284 288 354 395 403 405 592 612 651 661 910 922 929 941 948 954 986 1007 1008 1179 1181 1188 1205 1212 1222 1354 1356 1364 1397 1420 1423 1428 1431 1447 1453 1461 1470 2644 2680 2862 2869 2905 2906 2922 2927 2954 2964 2964 2981 2993 3004 3005", "structure_Å": "Al1 0.00 0.00 1.92; C2 -0.14 -2.28 2.17; H3 0.50 -1.67 2.87; H4 0.56 -3.14 2.10; C5 -1.39 -2.70 2.94; H6 -1.90 -3.52 2.41; H7 -1.13 -3.05 3.95; H8 -2.12 -1.89 3.03; C9 2.18 0.69 2.12; H10 1.77 -0.10 2.82; H11 3.19 0.23 2.03; C12 2.28 1.98 2.94; H13 1.29 2.45 3.10; H14 2.89 2.72 2.40; H15 2.74 1.79 3.92; C16 -0.93 0.70 3.51; H17 -0.94 1.80 3.41; H18 -1.99 0.40 3.42; C19 -0.38 0.29 4.88; H20 -0.39 -0.80 5.03; H21 0.66 0.63 5.03; H22 -0.97 0.73 5.70; F23 4.97 -1.63 1.88; Al(s) -1.38 0.97 -0.17; Ir(s) -0.49 -1.57 0.04; Ir(s) 1.31 0.91 0.02; Ir(s) 4.74 -1.52 -0.17"}}, "doubts": ["Some of these results are doubtful; see the notes after them."], "notes_on_the_results": {"doubts": ["Al(C2H5)3* is 0.10 eV higher in rev-vdW-DF2 in the lowest pose found with no bond past the usual limit."]}, "run_times": ["a search for a fragment's poses with the learned potential PET-MAD (87 atoms): 823 s on 16 vCPUs (Intel Xeon).", "a search for a step's saddles with the learned potential PET-MAD (87 atoms): 864 s on 16 vCPUs (AMD EPYC).", "rev-vdW-DF2 search for a saddle and its ends in our DFT code, with the learned potential PET-MAD choosing the steps (87 atoms): 1,672 s on 16 vCPUs (AMD EPYC).", "rev-vdW-DF2 relaxation of a slab in our DFT code (64 atoms): 18 s on 16 vCPUs (AMD EPYC).", "rev-vdW-DF2 single point on a slab in our DFT code, with a search for lower electronic states, 3 runs (64 to 87 atoms): 13 to 793 s each on 16 vCPUs (AMD EPYC, Intel Xeon).", "r²SCAN+rVV10 single point on a slab in our DFT code, with a search for lower electronic states, 2 runs (64 to 87 atoms): 79 to 106 s each on 16 vCPUs (AMD EPYC).", "optB88-vdW single point on a slab in our DFT code, with a search for lower electronic states, 2 runs (64 to 87 atoms): 30 to 38 s each on 16 vCPUs (AMD EPYC).", "RPBE single point on a slab in our DFT code, with a search for lower electronic states, 2 runs (64 to 87 atoms): 19 to 112 s each on 16 vCPUs (AMD EPYC, Intel Xeon).", "searches for saddles and their ends with a learned potential, and not DFT (87 atoms): 9 s on one shared H100.", "rev-vdW-DF2 force constants of an adsorbate by finite differences in our DFT code, 4 runs (87 atoms): 334 to 1,200 s each on 16 vCPUs (AMD EPYC, Intel Xeon)."]}